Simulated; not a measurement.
{"formula": "MgSc3S4", "space_group": "I4/mmm", "property": "Bader charges", "method": {"name": "r²SCAN, with Bader's analysis of the density", "program": "our DFT code", "known_error": "In our tests on over 100 crystals, our DFT code's and VASP's mean charges of an element differed by 0.01 e in the median, and by about 0.3 e at most, in perchlorates, where our DFT code's match a calculation with all the electrons."}, "notes": ["A Bader charge is not an oxidation state: in a salt it's usually smaller, and in an alloy it also counts how the atoms share the space.", "Our own script averages the atoms' charges, and gives any maximum of the density on a bond between two like atoms of a non-metal or metalloid to those atoms.", "Electrons between the atoms, as in an electride, count as an atom's unless the density has a maximum there."], "values": {"mean_charges_e": {"Mg": 1.71, "Sc": 1.63, "S": -1.65}, "mean_basin_volumes_Å3": {"Mg": 5.5, "Sc": 10.8, "S": 25.9}}, "structure": {"cell": {"a": 5.211, "c": 10.418}, "sites": [["Mg", "2a", 0, 0, 0], ["Sc", "2b", 0, 0, 0.5], ["Sc", "4d", 0, 0.5, 0.25], ["S", "4c", 0, 0.5, 0], ["S", "4e", 0, 0, 0.2432]], "relaxed_in": "r²SCAN", "starting_structure": "a calculated one from the Alexandria database"}, "ground_state": {"method": "r²SCAN", "program": "our DFT code", "energy_above_hull_meV_per_atom": 53, "magnetic_order": "none"}, "run_times": {"this_property": ["Our DFT code, r²SCAN single point with Bader charges (8 atoms, 600 k-points): 10 s on 4 vCPUs (AMD EPYC)."]}}